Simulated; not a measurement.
{"formula": "SrIn2", "space_group": "Imma", "property": "Bader charges", "method": {"name": "r²SCAN, with Bader's analysis of the density", "program": "our DFT code", "known_error": "In our tests on over 100 crystals, our DFT code's and VASP's mean charges of an element differed by 0.01 e in the median, and by about 0.3 e at most, in perchlorates, where our DFT code's match a calculation with all the electrons."}, "notes": ["A Bader charge is not an oxidation state: in a salt it's usually smaller, and in an alloy it also counts how the atoms share the space.", "Our own script averages the atoms' charges, and gives any maximum of the density on a bond between two like atoms of a non-metal or metalloid to those atoms.", "Electrons between the atoms, as in an electride, count as an atom's unless the density has a maximum there."], "caution": "The crystal's structure or ground state is in some doubt; see the notes after the results.", "structure": {"cell": {"a": 5.126, "b": 8.175, "c": 8.56}, "sites": [["Sr", "4e", 0, 0.25, 0.0418], ["In", "8h", 0, 0.0609, 0.6617]], "relaxed_in": "r²SCAN", "starting_structure": "a calculated one from the Alexandria database"}, "values": {"mean_charges_e": {"Sr": 1.33, "In": -0.66}, "mean_basin_volumes_Å3": {"Sr": 21.9, "In": 33.9}}, "ground_state": {"method": "r²SCAN", "program": "our DFT code", "energy_above_hull_meV_per_atom": 25, "magnetic_order": "none"}, "notes_on_the_results": {"notes": ["The remaining notes are on the crystal's structure and ground state.", "The crystal lies 25 meV per atom above another structure of this formula, one from the Materials Project in space group P6_3/mmc."]}, "run_times": {"this_property": ["Our DFT code, r²SCAN single point with Bader charges (6 atoms, 500 k-points): 19 s on 4 vCPUs (AMD EPYC)."]}}